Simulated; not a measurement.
{"material": "Hf0.5Zr0.5O2 with Sn on 12.5% of the cation sites, stress-free", "wanted": "its permittivity, stiffness and piezoelectric constants", "series": ["Hf0.5Zr0.5O2 with 4 X on cation sites, in a cell of 32 formula units, stress-free: the element X changes", "Hf0.5Zr0.5O2 with n Sn on cation sites, in a cell of 32 formula units, stress-free: the number n changes", "Fluorite oxides with 4 Sn on cation sites, in a cell of 32 formula units, stress-free: the host changes"], "method": "Plane-wave PAW DFT in our DFT code, at 0 K, in a neutral periodic cell of 32 formula units, Hf14Zr14Sn4O64, with a smooth cutoff centred at 570 eV (510 in HSE06). Structures were searched with the learned potential PET-MAD, and relaxed on the forces of r²SCAN+rVV10. The cations are in one fixed quasi-random arrangement. The search for the tetragonal phase leans against forms in which Hf and Zr lose their eighth bond, so such a form can lie lower. The cell's edges are relaxed and its angles held, but for the monoclinic one. Values in r²SCAN, PBEsol, LDA and HSE06 are each relaxed again in that functional, on its own lattice. Gaps are between the last filled and the first empty level on four k-points that include Γ, after a search for lower electronic states. Optical permittivities and Born charges are by perturbation theory, on k-points that our DFT code refines. The ions' harmonic response, the stiffness and the Berry phases are by finite differences on the k-point (¼, ¼, ¼), and in HSE06 on those four points.", "definitions": "Permittivities are relative and at fixed strain, stiffnesses are at fixed field, and piezoelectric constants are the proper ones. All are those of one domain, with no part from moving walls, hopping defects or a change of phase. Axes 1, 2 and 3 are x, y and z, which lie along or near each cell's a, b and c. In the polar phase a is the long axis, and c points along the polarisation as counted from the fluorite structure. The tetragonal phase has a cell like the fluorite's, and its fourfold axis is that of its largest shift, which is usually a. d33f is along c, with the plane across it clamped. A mean is a third of the trace. The effective polar frequency is that at which one vibration with all the Born charges' strength would give the ions' part of the permittivity. The shifts are means along axis 3, for a field or a strain along it, and linearity is tested only there. Coordinations are Hoppe's effective ones.", "known_errors": ["Mean errors of r²SCAN+rVV10 against measurements at room temperature, with marks that were set beforehand: monoclinic and polar fluorites' static permittivity, 17% on 4 values (mark 25%); bulk yttria-stabilised zirconia's static permittivity, 21% on 4 values (mark 20%) and 44% on 1 change with doping, which misses; doped tetragonal and cubic films' static permittivity, 41% on 6 values (mark 25%), which misses; yttria-stabilised zirconia's optical permittivity, 9% on 1 value (mark 10%).", "For HfO2 and its alloys alone, the sizes were off by these amounts: static permittivity −31 to +145% (8 values).", "For ZrO2 and its alloys alone, the sizes were off by these amounts: static permittivity −11 to +27% (6 values); optical permittivity +9% (1 value).", "Laboratories differ by up to about half on these permittivities. Stiffnesses, piezoelectric constants, strained films and uncompensated vacancies weren't checked against measurements.", "Against denser k-meshes, in one or two doped cells, the semilocal permittivities, stiffnesses and e33 moved by 0.2% at most, and the shears' e by under 2%, but the one k-point splits tetragonal HfO2's two equal principal values by up to 6%.", "In 16 polar cells VASP, along our DFT code's patterns of shifts, differed on average by 2.9% in the ions' part of ε33, 3.7% in e33 and 0.6% in C33.", "In 3 doped hafnias, the standard deviation between two or three quasi-random arrangements was 0 to 2% in the monoclinic phase's mean static permittivity, 1 to 5% in the polar one's, 18 to 39% in the tetragonal one's and 7 to 43% in e33.", "In 5 doped zirconias, the standard deviation between two or three quasi-random arrangements was 0 to 1% in the monoclinic phase's mean static permittivity, 1 to 10% in the polar one's, 2 to 7% in the tetragonal one's and 3 to 32% in e33."], "doubts": ["Some of these results are doubtful; see the notes after them."], "phases": {"polar orthorhombic (Pca2₁)": {"mean_static_permittivity": {"r²SCAN+rVV10": 22.9, "r²SCAN": 23.8, "PBEsol": 24.2, "LDA": 22.5, "HSE06": 23.0}, "static_permittivity_11_22_33": {"r²SCAN+rVV10": [19.2, 24.2, 25.4], "r²SCAN": [19.3, 25.2, 27.0], "PBEsol": [20.4, 26.1, 26.2], "LDA": [19.4, 24.2, 23.9], "HSE06": [18.5, 24.3, 26.2]}, "mean_optical_permittivity": {"r²SCAN+rVV10": 4.85, "r²SCAN": 4.82, "PBEsol": 5.31, "LDA": 5.3, "HSE06": 4.49}, "e33_C_per_m2": {"r²SCAN+rVV10": -2.23, "r²SCAN": -2.29, "PBEsol": -2.04, "LDA": -1.98, "HSE06": -2.26}, "e31_C_per_m2": {"r²SCAN+rVV10": -2.97, "r²SCAN": -3.62, "PBEsol": -2.72, "LDA": -2.01, "HSE06": -3.71}, "e32_C_per_m2": {"r²SCAN+rVV10": -2.05, "r²SCAN": -2.21, "PBEsol": -1.9, "LDA": -1.7, "HSE06": -2.15}, "e15_C_per_m2": {"r²SCAN+rVV10": -0.42, "r²SCAN": -0.52, "PBEsol": -0.38, "LDA": -0.26, "HSE06": -0.57}, "e24_C_per_m2": {"r²SCAN+rVV10": 0.46, "r²SCAN": 0.45, "PBEsol": 0.51, "LDA": 0.57, "HSE06": 0.4}, "d33_pm_per_V": {"r²SCAN+rVV10": -4.1, "r²SCAN": -4.2, "PBEsol": -3.6, "LDA": -3.7, "HSE06": -4.3}, "d31_pm_per_V": {"r²SCAN+rVV10": -8.5, "r²SCAN": -13.6, "PBEsol": -7.6, "LDA": -3.8, "HSE06": -15.9}, "d32_pm_per_V": {"r²SCAN+rVV10": -1.6, "r²SCAN": -1.3, "PBEsol": -1.6, "LDA": -1.7, "HSE06": -0.9}, "d15_pm_per_V": {"r²SCAN+rVV10": -5.2, "r²SCAN": -7.6, "PBEsol": -5.1, "LDA": -3.1, "HSE06": -9.3}, "d24_pm_per_V": {"r²SCAN+rVV10": 4.8, "r²SCAN": 4.9, "PBEsol": 5.9, "LDA": 6.3, "HSE06": 4.4}, "d33f_pm_per_V": {"r²SCAN+rVV10": -6.07, "r²SCAN": -6.29, "PBEsol": -5.73, "LDA": -5.29, "HSE06": -6.1}, "C11_C22_C33_GPa": {"r²SCAN+rVV10": [302, 387, 369], "r²SCAN": [245, 379, 365], "PBEsol": [301, 372, 357], "LDA": [364, 395, 376], "HSE06": [221, 385, 371]}, "C23_C13_C12_GPa": {"r²SCAN+rVV10": [116, 67, 117], "r²SCAN": [111, 45, 92], "PBEsol": [116, 76, 119], "LDA": [128, 103, 148], "HSE06": [112, 35, 84]}, "C44_C55_C66_GPa": {"r²SCAN+rVV10": [91, 81, 126], "r²SCAN": [88, 69, 118], "PBEsol": [84, 76, 119], "LDA": [90, 88, 130], "HSE06": [91, 62, 115]}, "Hill_bulk_and_shear_moduli_GPa": {"r²SCAN+rVV10": [182, 108], "r²SCAN": [160, 101], "PBEsol": [182, 101], "LDA": [210, 110], "HSE06": [152, 98]}, "gap_eV": {"r²SCAN+rVV10": 4.29, "r²SCAN": 4.3, "PBEsol": 3.61, "LDA": 3.66, "HSE06": 5.49}, "lattice_constants_A": {"r²SCAN+rVV10": [5.263, 5.032, 5.068], "r²SCAN": [5.292, 5.042, 5.086], "PBEsol": [5.257, 5.031, 5.064], "LDA": [5.206, 4.994, 5.02], "HSE06": [5.296, 5.035, 5.082]}, "what_explains_them_in_r²SCAN+rVV10": {"volume_per_cation_site_A3": 33.55, "density_g_per_cm3": 8.159, "by_element": {"Sn": {"coordination": 6.4, "bond_A": 2.109, "bader_charge_e": 2.6, "mean_born_charge_e": 4.56, "shift_against_O_pm_per_MV_per_cm": 0.86, "shift_against_O_pm_per_percent_of_strain": -1.79}, "Hf": {"coordination": 6.7, "bond_A": 2.131, "bader_charge_e": 2.73, "mean_born_charge_e": 5.22, "shift_against_O_pm_per_MV_per_cm": 0.82, "shift_against_O_pm_per_percent_of_strain": -1.33}, "Zr": {"coordination": 6.7, "bond_A": 2.145, "bader_charge_e": 2.69, "mean_born_charge_e": 5.31, "shift_against_O_pm_per_MV_per_cm": 0.88, "shift_against_O_pm_per_percent_of_strain": -1.46}, "O": {"coordination": 3.4, "bond_A": 2.133, "bader_charge_e": -1.35, "mean_born_charge_e": -2.59}}, "largest_shear_stress_that_the_held_shape_leaves_GPa": 0.4, "anions'_mean_polar_shift_A": 0.27, "effective_polar_frequency_per_cm": 302, "ions'_part_of_the_permittivity_33": {"linear": 20.7, "between fields of ±1 MV/cm": 20.7}, "with_the_ions_clamped": {"e33_C_per_m2": 0.6, "C33_GPa": 437}, "ions'_part_of_e33_C_per_m2": {"linear": -2.82, "between strains of ±0.5%": -2.82}}}, "tetragonal (P4₂/nmc)": {"mean_static_permittivity": {"r²SCAN+rVV10": 49.1, "r²SCAN": 47.8, "PBEsol": 52.2, "LDA": 57.4, "HSE06": 40.8}, "static_permittivity's_principal_values": {"r²SCAN+rVV10": [17.3, 61.1, 68.9], "r²SCAN": [17.3, 60.3, 65.6], "PBEsol": [18.8, 62.7, 75.0], "LDA": [19.0, 72.2, 81.0], "HSE06": [17.4, 51.9, 53.2]}, "mean_optical_permittivity": {"r²SCAN+rVV10": 4.83, "r²SCAN": 4.8, "PBEsol": 5.29, "LDA": 5.33, "HSE06": 4.49}, "Hill_bulk_and_shear_moduli_GPa": {"r²SCAN+rVV10": [176, 58]}, "gap_eV": {"r²SCAN+rVV10": 4.44, "r²SCAN": 4.45, "PBEsol": 3.71, "LDA": 3.79, "HSE06": 5.57}, "lattice_constants_A": {"r²SCAN+rVV10": [5.24, 5.074, 5.07], "r²SCAN": [5.269, 5.086, 5.085], "PBEsol": [5.226, 5.072, 5.068], "LDA": [5.151, 5.027, 5.024], "HSE06": [5.258, 5.08, 5.078]}, "share_of_Hf_and_Zr_with_eight_bonds_of_those_that_vacancies_allow": {"r²SCAN+rVV10": 0.82, "r²SCAN": 0.71, "PBEsol": 0.82, "LDA": 1.0, "HSE06": 0.64}, "what_explains_them_in_r²SCAN+rVV10": {"volume_per_cation_site_A3": 33.71, "density_g_per_cm3": 8.121, "by_element": {"Sn": {"coordination": 5.7, "bond_A": 2.065, "bader_charge_e": 2.59, "mean_born_charge_e": 4.39, "shift_against_O_pm_per_MV_per_cm": 1.95}, "Hf": {"coordination": 6.4, "bond_A": 2.128, "bader_charge_e": 2.74, "mean_born_charge_e": 5.27, "shift_against_O_pm_per_MV_per_cm": 3.13}, "Zr": {"coordination": 6.4, "bond_A": 2.139, "bader_charge_e": 2.7, "mean_born_charge_e": 5.35, "shift_against_O_pm_per_MV_per_cm": 2.69}, "O": {"coordination": 3.1, "bond_A": 2.125, "bader_charge_e": -1.35, "mean_born_charge_e": -2.6}}, "largest_shear_stress_that_the_held_shape_leaves_GPa": 0.6, "anions'_mean_tetragonal_shift_along_a_b_c_A": [0.31, 0.0, 0.02], "effective_polar_frequency_per_cm": 193, "ions'_part_of_the_permittivity_33": {"linear": 62.8, "between fields of ±1 MV/cm": 65.2}}}, "monoclinic (P2₁/c)": {"mean_static_permittivity": {"r²SCAN+rVV10": 18.2, "r²SCAN": 18.8, "PBEsol": 19.1, "LDA": 18.1, "HSE06": 18.5}, "static_permittivity's_principal_values": {"r²SCAN+rVV10": [15.0, 18.8, 20.7], "r²SCAN": [15.3, 19.3, 21.8], "PBEsol": [15.8, 19.7, 21.8], "LDA": [15.0, 18.7, 20.6], "HSE06": [15.1, 18.8, 21.5]}, "mean_optical_permittivity": {"r²SCAN+rVV10": 4.7, "r²SCAN": 4.66, "PBEsol": 5.11, "LDA": 5.12, "HSE06": 4.36}, "Hill_bulk_and_shear_moduli_GPa": {"r²SCAN+rVV10": [174, 90]}, "gap_eV": {"r²SCAN+rVV10": 4.06, "r²SCAN": 4.05, "PBEsol": 3.4, "LDA": 3.45, "HSE06": 5.2}, "lattice_constants_A": {"r²SCAN+rVV10": [5.293, 5.11, 5.188], "r²SCAN": [5.335, 5.134, 5.178], "PBEsol": [5.299, 5.114, 5.181], "LDA": [5.238, 5.066, 5.152], "HSE06": [5.339, 5.136, 5.157]}, "what_explains_them_in_r²SCAN+rVV10": {"angles_deg": [90.0, 90.0, 98.8], "volume_per_cation_site_A3": 34.67, "density_g_per_cm3": 7.896, "by_element": {"Sn": {"coordination": 6.5, "bond_A": 2.112, "bader_charge_e": 2.61, "mean_born_charge_e": 4.56, "shift_against_O_pm_per_MV_per_cm": 0.52}, "Hf": {"coordination": 6.7, "bond_A": 2.127, "bader_charge_e": 2.72, "mean_born_charge_e": 5.16, "shift_against_O_pm_per_MV_per_cm": 0.53}, "Zr": {"coordination": 6.7, "bond_A": 2.138, "bader_charge_e": 2.69, "mean_born_charge_e": 5.23, "shift_against_O_pm_per_MV_per_cm": 0.54}, "O": {"coordination": 3.4, "bond_A": 2.132, "bader_charge_e": -1.35, "mean_born_charge_e": -2.56}}, "effective_polar_frequency_per_cm": 345, "ions'_part_of_the_permittivity_33": {"linear": 14.0, "between fields of ±1 MV/cm": 14.0}}}}, "changes": {"from": "Hf0.5Zr0.5O2, stress-free", "the polar phase's mean static permittivity": {"r²SCAN+rVV10": 0.0, "r²SCAN": 0.2, "PBEsol": 0.0, "LDA": -0.2, "HSE06": 0.3, "methods_agree_on_the_sign": "too close to tell"}, "the polar phase's e33, in C/m²": {"r²SCAN+rVV10": -0.71, "r²SCAN": -0.92, "PBEsol": -0.6, "LDA": -0.37, "HSE06": -0.91, "methods_agree_on_the_sign": "yes"}, "the polar phase's d33 with its plane clamped, in pm/V": {"r²SCAN+rVV10": -2.19, "r²SCAN": -2.81, "PBEsol": -1.91, "LDA": -1.13, "HSE06": -2.78, "methods_agree_on_the_sign": "yes"}, "the tetragonal phase's mean static permittivity": {"r²SCAN+rVV10": -11.1, "r²SCAN": -29.5, "PBEsol": -11.2, "LDA": 11.2, "HSE06": -22.1, "methods_agree_on_the_sign": "no"}, "the monoclinic phase's mean static permittivity": {"r²SCAN+rVV10": -0.3, "r²SCAN": 0.0, "PBEsol": -0.3, "LDA": -0.4, "HSE06": 0.4, "methods_agree_on_the_sign": "no"}}, "r²SCAN+rVV10_structure_of_the_polar_phase": {"cell_A": [[10.526, 0.0, 0.0], [0.0, 10.063, 0.0], [0.0, 0.0, 10.135]], "fractional_positions": {"Sn": "0.9799 0.9934 0.9947; 0.7714 0.4938 0.7441; 0.4779 0.4951 0.4937; 0.5176 0.2574 0.2490", "Hf": "0.9834 0.9904 0.5020; 0.0174 0.7611 0.2510; 0.9871 0.4919 0.4983; 0.0171 0.2589 0.7489; 0.7336 0.7576 0.4988; 0.7346 0.2590 0.5037; 0.5144 0.7537 0.7482; 0.5166 0.7598 0.2493; 0.4834 0.4898 0.0030; 0.5169 0.2608 0.7534; 0.2665 0.9916 0.2491; 0.2345 0.7581 0.0022; 0.2343 0.7613 0.5005; 0.2341 0.2549 0.9999", "Zr": "0.0154 0.7589 0.7503; 0.9848 0.4902 0.0013; 0.0145 0.2555 0.2506; 0.7625 0.9912 0.7491; 0.7658 0.9918 0.2506; 0.7343 0.7549 0.9995; 0.7665 0.4928 0.2537; 0.7341 0.2605 0.0014; 0.4857 0.9900 0.9991; 0.4854 0.9930 0.5014; 0.2664 0.9914 0.7527; 0.2666 0.4918 0.7517; 0.2621 0.4923 0.2490; 0.2352 0.2568 0.4998", "O": "0.8652 0.8578 0.8748; 0.8832 0.8540 0.6237; 0.8665 0.8538 0.3746; 0.8883 0.8569 0.1240; 0.9330 0.5903 0.8199; 0.8187 0.5900 0.5655; 0.9359 0.5904 0.3198; 0.8159 0.5882 0.0716; 0.8636 0.3568 0.8725; 0.8885 0.3566 0.6236; 0.8647 0.3556 0.3765; 0.8840 0.3550 0.1250; 0.9332 0.0915 0.8172; 0.8161 0.0891 0.5694; 0.9331 0.0888 0.3233; 0.8176 0.0898 0.0703; 0.6138 0.8877 0.8728; 0.6333 0.8895 0.6238; 0.6162 0.8942 0.3746; 0.6360 0.8914 0.1245; 0.6836 0.6560 0.8175; 0.5674 0.6559 0.5684; 0.6836 0.6612 0.3199; 0.5660 0.6579 0.0712; 0.6109 0.3901 0.8832; 0.6431 0.3894 0.6362; 0.6113 0.3934 0.3845; 0.6318 0.3932 0.1323; 0.6815 0.1566 0.8242; 0.5685 0.1598 0.5743; 0.6835 0.1625 0.3220; 0.5679 0.1564 0.0736; 0.3647 0.8525 0.8747; 0.3841 0.8547 0.6248; 0.3661 0.8577 0.3743; 0.3857 0.8538 0.1247; 0.4337 0.5886 0.8229; 0.3172 0.5926 0.5703; 0.4330 0.5924 0.3161; 0.3147 0.5867 0.0682; 0.3642 0.3537 0.8764; 0.3903 0.3591 0.6255; 0.3630 0.3604 0.3763; 0.3850 0.3513 0.1277; 0.4340 0.0896 0.8202; 0.3170 0.0901 0.5718; 0.4325 0.0932 0.3208; 0.3162 0.0871 0.0688; 0.1140 0.8950 0.8812; 0.1337 0.8944 0.6271; 0.1160 0.8959 0.3777; 0.1389 0.8891 0.1297; 0.1829 0.6611 0.8218; 0.0691 0.6593 0.5702; 0.1838 0.6615 0.3224; 0.0674 0.6574 0.0729; 0.1151 0.3928 0.8746; 0.1363 0.3934 0.6240; 0.1139 0.3934 0.3737; 0.1345 0.3887 0.1236; 0.1837 0.1605 0.8196; 0.0658 0.1587 0.5703; 0.1837 0.1592 0.3192; 0.0672 0.1552 0.0687"}}, "notes_on_the_results": {"doubts": ["In r²SCAN and HSE06 the tetragonal cell has distorted with the cell's own period, and only 64 to 71% of the Hf and Zr that could have eight bonds keep them. That can halve its permittivity. The other methods are in a less distorted form."]}, "run_times": ["one phase's search with PET-MAD, and its r²SCAN+rVV10 relaxations in our DFT code, 6 runs (96 atoms): 177 to 549 s each on 8 vCPUs (AMD EPYC).", "r²SCAN+rVV10 relaxations and responses to fields and strains, for 3 phases, in our DFT code (96 atoms): 3,854 s on 16 vCPUs (AMD EPYC).", "the phases relaxed again in r²SCAN, in our DFT code, with steps from PET-MAD (96 atoms): 269 s on 8 vCPUs (AMD EPYC).", "r²SCAN relaxations and responses to fields and strains, for 3 phases, in our DFT code (96 atoms): 2,022 s on 16 vCPUs (AMD EPYC).", "the phases relaxed again in PBEsol, in our DFT code, with steps from PET-MAD (96 atoms): 159 s on 8 vCPUs (AMD EPYC).", "PBEsol relaxations and responses to fields and strains, for 3 phases, in our DFT code (96 atoms): 1,842 s on 16 vCPUs (Intel Xeon).", "the phases relaxed again in LDA, in our DFT code, with steps from PET-MAD (96 atoms): 191 s on 8 vCPUs (AMD EPYC).", "LDA relaxations and responses to fields and strains, for 3 phases, in our DFT code (96 atoms): 1,836 s on 16 vCPUs (AMD EPYC).", "HSE06 relaxations and responses to fields and strains, for 3 phases, in our DFT code (96 atoms): 468 s on one H200."]}